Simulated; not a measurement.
{"material": "amorphous Hf₅₅Si₃₄Al₁₁ oxide", "nominal_atomic_percent": {"Al": 3.74, "Hf": 18.68, "O": 66.04, "Si": 11.54}, "how_its_cells_were_made": "The learned potential PET-MAD-S 1.6 cooled 6 melts of about 102 atoms (starting temperature 3900 to 4500 K) at 86 to 98 K/ps, with its pressure corrected to DFT's, to 45% of their starting temperature, and then to 300 K in a few ps. VASP, in r²SCAN+rVV10 without spin, then relaxed each glass's atoms and volume at 0 K. Springs kept the hot anions from pairing. So fast a quench leaves more disorder than a real glass has, and the composition may really crystallise or unmix.", "cell": "Number 4 of 6. One cell's values scatter about the glass's.", "atoms_in_the_cell": {"Al": 4, "Hf": 19, "O": 68, "Si": 12}, "structure": {"method": "A learned potential's quench, last relaxed in r²SCAN+rVV10 by our DFT code.", "cubic_cell_side_angstrom": 11.095, "positions_angstrom": {"Al": [[2.39, 5.92, 5.84], [6.92, 5.99, 6.72], [3.83, 1.9, 5.29], [0.96, 2.56, 10.45]], "Hf": [[8.84, 5.78, 9.95], [0.15, 4.13, 7.15], [10.27, 7.17, 2.29], [4.63, 7.22, 3.93], [2.33, 7.72, 10.36], [9.19, 2.66, 0.08], [3.82, 4.19, 0.2], [4.8, 7.75, 7.86], [7.64, 8.21, 5.12], [5.66, 6.64, 0.42], [8.17, 9.57, 8.17], [2.1, 9.3, 6.8], [5.55, 0.69, 7.8], [6.27, 4.19, 8.83], [10.03, 10.12, 3.94], [10.14, 7.08, 7.0], [0.29, 0.07, 9.1], [0.75, 2.4, 2.86], [5.45, 10.0, 10.69]], "O": [[2.32, 8.59, 0.96], [3.84, 2.23, 0.39], [5.46, 9.05, 4.63], [4.35, 0.48, 9.47], [9.18, 5.62, 2.63], [9.09, 8.84, 6.45], [0.54, 5.78, 5.96], [4.44, 3.17, 4.31], [9.44, 7.83, 8.95], [6.35, 2.26, 8.45], [7.85, 10.27, 4.45], [9.96, 7.47, 0.35], [6.98, 4.17, 6.69], [9.59, 3.37, 6.46], [0.42, 8.71, 2.79], [7.54, 6.65, 0.04], [9.73, 10.71, 8.27], [3.09, 10.23, 5.16], [6.82, 10.01, 0.97], [5.24, 8.1, 10.07], [3.98, 3.8, 9.1], [8.52, 6.46, 5.95], [4.57, 9.77, 7.06], [0.4, 9.31, 10.09], [1.63, 10.94, 7.76], [9.2, 8.14, 3.8], [8.87, 9.66, 10.54], [8.06, 4.09, 4.35], [4.47, 4.79, 2.08], [2.86, 7.97, 3.48], [3.32, 7.39, 6.28], [1.46, 3.01, 8.52], [3.0, 8.48, 8.66], [7.6, 5.82, 8.44], [2.45, 4.44, 6.83], [5.27, 5.85, 7.74], [8.62, 3.18, 1.88], [6.16, 6.64, 5.15], [3.88, 10.67, 0.58], [3.73, 2.15, 7.07], [6.54, 10.44, 9.09], [10.54, 3.56, 3.66], [10.3, 4.62, 10.95], [0.72, 5.96, 1.67], [0.33, 0.51, 3.38], [7.33, 10.94, 6.87], [9.33, 10.33, 2.01], [0.79, 9.95, 5.13], [10.33, 5.41, 8.25], [10.57, 1.9, 9.71], [8.05, 3.87, 10.0], [5.1, 0.64, 5.54], [6.73, 8.13, 7.25], [1.73, 4.11, 10.98], [0.63, 8.16, 7.22], [3.33, 5.51, 4.36], [5.67, 4.73, 10.74], [0.12, 2.38, 1.0], [3.57, 6.26, 10.92], [5.51, 7.4, 2.22], [2.33, 3.57, 2.73], [9.71, 0.46, 5.37], [1.85, 0.99, 10.41], [2.25, 1.45, 4.6], [8.27, 0.95, 0.19], [0.9, 6.42, 10.12], [7.51, 1.89, 5.48], [2.4, 10.46, 2.82]], "Si": [[8.33, 10.55, 0.78], [0.64, 5.32, 0.2], [2.98, 3.33, 7.93], [8.08, 3.37, 5.78], [9.08, 4.1, 3.11], [3.43, 0.85, 10.79], [10.06, 8.59, 10.3], [8.12, 0.4, 5.53], [1.74, 11.0, 4.23], [3.67, 4.2, 3.37], [2.03, 8.92, 2.49], [4.67, 10.17, 5.47]]}}, "density": {"method": "The volume that VASP's r²SCAN+rVV10 gave after the learned potential's quench.", "known_error": "It was 4% from the measured density (root mean square) in 45 oxide glasses and dense films.", "g_per_cm3": 5.99}, "thermal_conductivity": {"method": "Calculated by the harmonic theory of Allen and Feldman, in r²SCAN+rVV10 without spin, by our plane-wave PAW DFT code. That relaxed the cell's atoms again at its volume, to 0.003 eV/Å, and found its force constants by perturbation theory, at 500 eV and Γ. They were interpolated to 4×4×4 wavevectors, with the long-ranged forces of the Born charges. A mode's diffusivity sums its couplings to the others by the heat flux, and we gave that sum's delta function a Gaussian's standard deviation of 1.2 meV, which is four spacings of the lower half of the modes. The modes have Bose–Einstein statistics, and the structure is frozen at every temperature. Anharmonicity, the long free paths of sound waves, any electrons' heat and a film's interfaces are left out.", "known_error": "It usually reads low, and it failed its check on films. For about 55 bulk oxide glasses at room temperature, it gave a median 0.8 of the measured value, and 0.65 to 1.1 for eight in ten. About a quarter of those were measured as diffusivities, which we multiplied by our own heat capacities. For 19 oxide and nitride films the median was 0.8 too, but that range was 0.5 to 1.6, and it predicted the changes between one laboratory's films no better than assuming none. In–Zn and In–Ga–Zn oxides read 0.45 to 0.75, and no oxide of Hf or Zr could be checked. Other temperatures are nearly unchecked, and the cold values can be much lower still, as Si₃N₄'s was at 100 K.", "cautions": ["Some of these results are doubtful; see the notes after them."], "at_300_k_w_per_m_k": 0.605, "along_x_y_and_z_at_300_k_w_per_m_k": [0.592, 0.639, 0.583], "by_temperature_w_per_m_k": {"100 K": 0.315, "150 K": 0.421, "200 K": 0.5, "250 K": 0.559, "300 K": 0.605, "400 K": 0.667, "500 K": 0.705, "600 K": 0.729}, "notes_on_the_results": {"cautions": ["In this cell, some interpolated modes away from Γ are imaginary, and are left out."]}}, "dielectric_response": {"method": "Perturbation theory in r²SCAN+rVV10 by our DFT code, on a shifted 2×2×2 mesh, with the ions' part from the harmonic modes at Γ. One soft mode can dominate that part in a cell.", "known_error": "These weren't themselves checked against measurements. In 356 oxide cells both constants were a median 2% above those of a method in VASP, whose static constant erred by about 25% against measured oxides. That one was 1.6 to 1.8 times too high for five of nine films with much La or Zr, and only 0.4 to 0.6 of the four highest measured constants, those of Nb₂O₅, SrTa₂O₆, LaLuO₃ and a bismuth borate.", "electronic_dielectric_constant": 3.26, "static_dielectric_constant": 10.2, "mean_born_charges_e": {"Al": 2.92, "Hf": 4.64, "O": -2.08, "Si": 3.45}}, "run_times": ["r²SCAN+rVV10 relaxation, perturbation theory with a field and Allen–Feldman sums in our DFT code (103 atoms): 700 s on 16 vCPUs (AMD EPYC)."]}